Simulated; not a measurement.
{"formula": "CrFeRuGa", "space_group": "Imm2", "property": "plasma frequency and Fermi velocity", "method": {"name": "r²SCAN", "program": "The DFT code and BoltzTraP2 26.3.1", "known_error": "In our tests on 28 metals, its plasma frequencies missed the measured ones by 13% in the median and were mostly too high, most of all in the magnets Fe and FeSn, at 1.7 and 2.6 times the measured."}, "notes": ["BoltzTraP2 interpolated the bands from 613 irreducible k-points. The sums over the Fermi surface are at 300 K, without spin–orbit coupling. The plasma frequency is Drude's, unscreened. All electrons are taken to have one mean free path λ, which isn't calculated. Correlations that make electrons heavier are left out.", "These are the figures of the magnetic order that is given, and can change much with that order.", "The remaining notes are on the crystal's structure and ground state.", "r²SCAN puts the magnetic metals Cr, Fe and Co too low in energy beside many of their compounds, so one that has been made can seem unstable, most of all where that element is among its competing phases.", "r²SCAN can give a metal moments that are too large, or that the real one lacks, and can choose the wrong order."], "caution": "The crystal's structure or ground state is in some doubt; see the notes after the results.", "values": {"plasma_frequency_eV": 3.62, "rms_fermi_velocity_1e5_m_per_s": 3.1, "resistivity_times_mean_free_path_1e-16_ohm_m2": 13.5, "lowest_plasma_frequency_eV": 3.44, "highest_plasma_frequency_eV": 3.77, "resistivity_times_mean_free_path_along_best_axis_1e-16_ohm_m2": 11.6, "resistivity_times_mean_free_path_along_worst_axis_1e-16_ohm_m2": 14.8, "spin_polarisation_of_current_percent": 11}, "structure": {"cell": {"a": 3.518, "b": 3.888, "c": 7.796}, "sites": [["Cr", "2a", 0, 0, 0], ["Fe", "2b", 0, 0.5, 0.2568], ["Ru", "2b", 0, 0.5, 0.7544], ["Ga", "2a", 0, 0, 0.5078]], "relaxed_in": "r²SCAN", "starting_structure": "a calculated one from the Open Quantum Materials Database"}, "ground_state": {"method": "r²SCAN", "program": "dft", "energy_above_hull_meV_per_atom": 112, "magnetic_order": "ferrimagnetic"}, "notes_on_the_results": {"notes": ["The plasma frequency is 3.77 eV along c, 3.64 along a and 3.44 along b, with a root mean square of 3.62.", "The resistivity times λ is 11.6 × 10⁻¹⁶ Ω m² along a, 14.6 along b and 14.8 along c, with a harmonic mean of 13.5.", "The mean plasma frequency is 2.70 eV for the majority spin and 2.42 eV for the minority spin, which add in squares. In these sums the two spins have 0.18 and 0.52 states per eV and atom, with root-mean-square velocities of 4.55 and 2.40 × 10⁵ m/s. With one relaxation time, the current's spin polarisation is 11%, in favour of the majority spin.", "The remaining notes are on the crystal's structure and ground state.", "The crystal's relaxation began in space group F-43m with 4 atoms in the primitive cell, and didn't keep that symmetry.", "The ground state leaves out spin–orbit coupling, which is strong on Ru, and can change or remove the moments, and with them the order and any gap."]}, "run_times": {"this_property": ["r²SCAN single point with band energies, 3 runs (4 atoms, 2,000 k-points, spin-polarised): from 66 s (bands at 221 k-points) to 2.3 min (bands at 320 k-points) on 4 vCPUs (Intel Xeon), summing to 5.1 min.", "BoltzTraP2, band interpolation and Boltzmann transport, 2 runs (4 atoms): 12 s (8 bands, 221 irreducible k-points) and 12 s (9 bands, 613 irreducible k-points) on 4 vCPUs (Intel Xeon).", "Together these used 22 vCPU-minutes."]}}